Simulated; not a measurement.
{"formula": "BaTiO3", "space_group": "P4mm", "property": "relaxed structure and ground state", "method": {"name": "PBE", "program": "VASP 6.6.1", "in_general": "The crystal is relaxed with density functional theory in VASP, a plane-wave PAW code, using PBE, a GGA functional, with spin. DFT starts from a learned potential's guess (PET-MAD or PET-OMat) where that lies near the starting structure, and from the starting structure too where the guess goes far. A few collinear magnetic orders are tried wherever a moment survives, and the relaxation keeps the starting symmetry unless such an order lowers it. All this is at 0 K, for perfectly ordered crystals, without zero-point energy, spin–orbit coupling, a Hubbard U or long-range dispersion forces. VASP gives the energies, forces and stresses, and our own optimiser moves the atoms and the cell, with the stress corrected for the finite cutoff."}, "values": {"volume_Å3_per_atom": 13.33, "density_g_per_cm3": 5.81, "formation_energy_eV_per_atom": -3.104, "band_gap_eV": 1.83, "least_direct_gap_eV": 2.37, "magnetic_order": "none"}, "structure": {"cell": {"a": 3.989, "c": 4.19}, "sites": [["Ba", "1a", 0, 0, 0], ["Ti", "1b", 0.5, 0.5, 0.4821], ["O", "1b", 0.5, 0.5, 0.0495], ["O", "2c", 0.5, 0, 0.5296]], "relaxed_in": "PBE", "starting_structure": "a measured one from the Crystallography Open Database", "before_relaxation": {"space_group": "P4mm", "cell": {"a": 3.99, "c": 4.023}, "sites": [["Ba", "1a", 0, 0, 0], ["Ti", "1b", 0.5, 0.5, 0.478], ["O", "1b", 0.5, 0.5, 0.021], ["O", "2c", 0.5, 0, 0.512]]}}, "measured": ["Measured at 298 K: a = 3.990 Å and c = 4.023 Å (Aimi et al., Journal of the Ceramic Society of Japan, 2020; COD 1559964). The relaxed volume is 4.1% larger. In the measured cell, the relaxed fractional coordinates put every atom within 0.06 Å of its measured place."], "notes_on_the_results": {"notes": ["Relaxed BaTiO₃: space group P4mm, 5 atoms in the primitive cell, 13.33 Å³ per atom, 5.81 g/cm³", "Neighbours: Ba has 12 O (4 at 2.80, 4 at 2.83 and 4 at 2.98 Å) [BaO₁₂ cuboctahedron]. Ti has 6 O (1 at 1.81, 4 at 2.00 and 1 at 2.38 Å) [TiO₆ octahedron, uneven bonds, angles 84 to 96°]. O1 has 2 Ti at 1.81 and 2.38 Å (180° apart) and 4 Ba at 2.83 Å. O2 has 2 Ti at 2.00 Å (169° apart) and 4 Ba (2 at 2.80 and 2 at 2.98 Å). The shortest Ba–Ti distance is 3.47 Å, Ba–Ba 3.99 Å and Ti–Ti 3.99 Å.", "Formation energy: −3.104 eV per atom, from bcc Ba (space group Im-3m), hcp Ti (space group P6_3/mmc) and O₂ molecules.", "Magnetism: no moments survive from a start with parallel spins.", "Band gap (PBE): 1.83 eV, indirect, from A to Γ. The least direct gap is 2.37 eV, at Γ."]}, "run_times": {"this_calculation": ["VASP, PBE single point, 2 runs (5 atoms): 14 s (288 k-points) and 24 s (5×5×5 k-mesh, spin-polarised, light settings) on 16 vCPUs.", "The learned potential PET-OMat, finite-difference Hessian to precondition DFT's relaxation (5 atoms): 9 s on 4 vCPUs (AMD EPYC).", "VASP, PBE relaxation (5 atoms, 5×5×5 k-mesh, 3 steps): 25 s on 16 vCPUs (AMD EPYC).", "VASP, PBE single point with band energies (5 atoms, 128 k-points, bands at 96 k-points): 24 s on 16 vCPUs (Intel Xeon).", "Together these used 24 vCPU-minutes."]}}